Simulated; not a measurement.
{"formula": "HgCdO2", "space_group": "C2/m", "property": "elastic stiffness", "method": {"name": "r²SCAN, from the stresses under strains of about 1% with the atoms relaxed, at 0 K", "program": "dft", "known_error": "In our tests of r²SCAN on semiconductors and insulators without moments, the bulk modulus was typically 6% from the measured one (167 crystals), and the shear modulus 4%, mostly too high (57)."}, "notes": ["The constants are the independent ones, in Voigt's notation, with x along a and y in the plane of a and b.", "The values leave out spin–orbit coupling.", "The remaining notes are on the crystal's structure and ground state.", "The gap of an oxide of Zn, Cd, In or tetravalent Sn in r²SCAN is often half the real one."], "values": {"bulk_modulus_GPa": null, "shear_modulus_GPa": null, "young_modulus_GPa": null, "poisson_ratio": null, "elastically_stable": null, "elastic_constants_GPa": {"C11": 113, "C12": 55.1, "C13": 85.0, "C22": 103, "C23": 71.6, "C33": 266, "C44": 2.8, "C55": 6.4, "C66": 23.3, "C15": 16.8, "C25": 14.1, "C35": 39.1, "C46": 2.8}, "density_g_per_cm3": 8.83}, "structure": {"cell": {"a": 6.043, "b": 3.476, "c": 6.297, "beta": 101.27}, "sites": [["Hg", "2a", 0, 0, 0], ["Cd", "2d", 0, 0.5, 0.5], ["O", "4i", 0.129, 0, 0.3139]], "relaxed_in": "r²SCAN", "starting_structure": "a calculated one from the Materials Project"}, "ground_state": {"method": "r²SCAN", "program": "dft", "energy_above_hull_meV_per_atom": 0, "magnetic_order": "none"}, "notes_on_the_results": {"notes": ["Hill's mean would give a bulk modulus of 54.9 GPa and a shear modulus of 13.1 GPa. Those may be far off, and don't count as results, since a strain in the proportions ε₃ = −0.1, ε₅ = 1 costs too little to tell whether the crystal is mechanically stable."]}, "run_times": {"this_property": ["r²SCAN relaxation in a fixed cell for the elastic constants, 9 runs (4 atoms, 864 k-points): from 8 s (3 steps) to 23 s (4 steps) on 16 vCPUs (AMD EPYC), summing to 1.9 min."]}}